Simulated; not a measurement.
{"formula": "Nb2CAs", "space_group": "P6_3/mmc", "property": "the elastic constants, and the bulk, shear and Young's moduli", "method": {"name": "small strains, starting from the crystal as relaxed in revPBE", "program": "our DFT code", "run_in": "revPBE", "as_run": ["Our DFT code strained the relaxed crystal, in revPBE."], "in_general": "The cell is strained slightly along each independent direction, its atoms are relaxed, and the elastic constants are read from the stresses, in the ground state's own method and magnetic order. The moduli are Hill's means for a dense polycrystal at 0 K. They say how a perfect crystal gives at first, and nothing of when it yields or breaks. Our DFT code, VASP or ABINIT gives the forces and stresses, and our own scripts fit the constants to them. Outside our DFT code they also relax the atoms, and they correct VASP's stress for its cutoff."}, "notes": ["Our DFT code strained the relaxed crystal, in revPBE."], "structure": {"cell": {"a": 3.347, "c": 12.034}, "sites": [["Nb", "4f", "1/3", "2/3", 0.594], ["C", "2a", 0, 0, 0], ["As", "2c", "1/3", "2/3", 0.25]], "relaxed_in": "revPBE", "starting_structure": "a calculated one from the Materials Project"}, "values": {"bulk_modulus_in_GPa": 199, "shear_modulus_in_GPa": 118, "Young's_modulus_in_GPa": 295}, "notes_on_the_results": {"notes": ["Elastic constants in GPa (atoms relaxed under strains of about 2%, x along a and y in the plane of a and b): C₁₁ = 321, C₁₂ = 107, C₁₃ = 153, C₃₃ = 330, C₄₄ = 158.", "A polycrystal, by Hill's mean: bulk modulus 199 GPa, shear modulus 118 GPa, Young's modulus 295 GPa, Poisson's ratio 0.25."]}, "run_times": {"this_calculation": ["Our DFT code, revPBE relaxation in a fixed cell for the elastic constants, 4 runs (8 atoms, 2,400 k-points): from 13 s (3 steps) to 56 s (5 steps) on 16 vCPUs (AMD EPYC), summing to 1.9 min."]}}